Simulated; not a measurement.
{"formula": "Ca2BiNbO6", "space_group": "Cmc2_1", "property": "electronic permittivity and Born charges", "method": {"name": "HSE06 perturbation theory, with the ions held, on the structure from r²SCAN", "program": "dft", "known_error": "In our tests of HSE06 on 19 crystals without moments, the electronic permittivity was typically 2% from the measured one, and at worst 35% too low."}, "notes": ["The indices and the reflectance, at normal incidence, hold well below the gap and above the vibrations, and the polarisability is by Clausius and Mossotti's relation. A single permittivity is a mean over directions, and the single index and the reflectance follow from the mean electronic permittivity. The principal indices are listed lowest first, and the birefringence is their spread.", "Tensors have x along a and y in the plane of a and b, and a Born tensor is that of the atom at its site's listed position, with a row for each direction of the field. An element's sites are numbered in the structure's order.", "The structure's stability wasn't tested in HSE06.", "The values leave out spin–orbit coupling.", "The remaining notes are on the crystal's structure and ground state.", "With spin–orbit coupling a gap in r²SCAN is usually too narrow, so it needn't be nearer the real one than the gap without."], "structure": {"cell": {"a": 8.998, "b": 12.129, "c": 5.645}, "sites": [["Ca", "8b", 0.197, 0.1044, 0], ["Bi", "4a", 0, 0.4127, 0.0168], ["Nb", "4a", 0, 0.186, 0.4606], ["O", "4a", 0, 0.0499, 0.3107], ["O", "4a", 0, 0.1849, 0.7907], ["O", "8b", 0.1518, 0.4943, 0.7553], ["O", "8b", 0.1643, 0.2528, 0.3299]], "relaxed_in": "r²SCAN", "starting_structure": "a calculated one from the Open Quantum Materials Database"}, "values": {"electronic_permittivity": 3.63, "refractive_index": 1.9, "principal_refractive_indices": [1.853, 1.864, 1.993], "birefringence": 0.14, "reflectance_below_the_gap": 0.097, "electronic_polarisability_Å3_per_formula_unit": 17.2, "electronic_permittivity_tensor": [[3.43, 0, 0], [0, 3.48, 0], [0, 0, 3.97]], "born_charges_e": [{"site": "Ca", "mean": 2.53, "tensor": [[2.78, -0.36, -0.22], [-0.2, 2.39, 0.01], [0.07, -0.14, 2.4]]}, {"site": "Bi", "mean": 3.6, "tensor": [[2.74, 0, 0], [0, 3.1, -0.24], [0, -0.01, 4.97]]}, {"site": "Nb", "mean": 4.07, "tensor": [[3.84, 0, 0], [0, 3.78, 0.07], [0, 0.01, 4.6]]}, {"site": "O1", "mean": -2.0, "tensor": [[-1.5, 0, 0], [0, -2.84, -0.69], [0, -0.61, -1.66]]}, {"site": "O2", "mean": -2.28, "tensor": [[-1.51, 0, 0], [0, -1.63, -0.05], [0, 0.07, -3.7]]}, {"site": "O3", "mean": -2.28, "tensor": [[-2.14, 0.1, 0.05], [0.07, -1.75, 0.37], [0.05, 1.03, -2.95]]}, {"site": "O4", "mean": -1.94, "tensor": [[-2.42, -0.55, 0.45], [-0.64, -1.86, 0.35], [0.48, 0.28, -1.55]]}]}, "ground_state": {"method": "r²SCAN", "program": "dft", "energy_above_hull_meV_per_atom": 40, "magnetic_order": "none"}, "notes_on_the_results": {"notes": ["The remaining notes are on the crystal's structure and ground state.", "Without spin–orbit coupling, a wide gap in r²SCAN of an oxide of Bi is typically within about 10% of the measured edge of absorption."]}, "run_times": {"this_property": ["HSE06 single point (20 atoms, 8 k-points): 14 s on 16 vCPUs (Intel Xeon).", "HSE06 DFPT permittivity and Born charges with their ground state (20 atoms, 8 k-points, further k-points of its own for the field's response): 2.9 min on 16 vCPUs (Intel Xeon).", "Together these used 50 vCPU-minutes."]}}